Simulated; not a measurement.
{"formula": "SiP2O7", "space_group": "P6_3/m", "property": "spin–orbit splittings at the band edges", "method": {"name": "r²SCAN with spin–orbit coupling", "program": "dft", "known_error": "In our tests on 11 semiconductors with no atom heavier than tellurium, r²SCAN's split-off energies were typically 5% under the measured ones (in Carrier and Wei, arXiv:cond-mat/0403409), while its gaps are usually too narrow, and its spin splittings have had only one test against measurement (Sakano et al., arXiv:1205.3005)."}, "notes": ["The bands, and so the gap, were made self-consistent with spin–orbit coupling, with no atom moved.", "The crystal has an inversion, which with time reversal keeps every level twofold, so no band's spins are split.", "The remaining notes are on the crystal's structure and ground state.", "A real form can lie above another if it is made at high pressure or temperature. DFT can also misrank two forms, as r²SCAN puts rutile above anatase, and hcp Co above bcc.", "The gap in r²SCAN is typically 20 to 30% too narrow, by our tests."], "structure": {"cell": {"a": 4.718, "c": 12.032}, "sites": [["Si", "2b", 0, 0, 0], ["P", "4f", "1/3", "2/3", 0.12], ["O", "2c", "1/3", "2/3", 0.25], ["O", "12i", 0.0637, 0.3298, 0.086]], "relaxed_in": "r²SCAN", "starting_structure": "a measured one from the Crystallography Open Database"}, "values": {"r²SCAN_gap_without_the_coupling_eV": 6.99, "r²SCAN_gap_with_the_coupling_eV": 6.98, "valence_top_at": "Γ", "conduction_bottom_at": "Γ", "valence_spin_splitting_meV": 0, "valence_spin_splitting_coefficient_α_eV_Å": 0, "conduction_spin_splitting_meV": 0, "conduction_spin_splitting_coefficient_α_eV_Å": 0}, "ground_state": {"method": "r²SCAN", "program": "dft", "energy_above_hull_meV_per_atom": 6, "magnetic_order": "none"}, "notes_on_the_results": {"notes": ["Without the coupling, neither edge is a threefold level that lies clear of the other bands, so no split-off energy is given.", "The remaining notes are on the crystal's structure and ground state.", "The crystal's relaxation began in space group P6_3 with 20 atoms in the primitive cell, and ended within 0.03 Å of the higher symmetry of space group P6_3/m.", "The crystal lies 6 meV per atom above another structure of this formula, a measured one (COD 8103663) in space group P2_1/c."]}, "run_times": {"this_property": ["r²SCAN+SOC single point with band energies (20 atoms, 50 k-points, with a search for the band edges): 62 s on 16 vCPUs (AMD EPYC)."]}}